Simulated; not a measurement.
{"formula": "Cs2RbAsO4", "space_group": "Imm2", "property": "effective masses", "method": {"name": "r²SCAN without spin–orbit coupling or phonons, as the bare bands' conductivity masses, averaged over each edge's carriers at 300 K", "program": "The DFT code and BoltzTraP2 26.3.1", "known_error": "We have no test on bands as narrow as its holes', whose masses depend strongly on the functional, and whose real carriers often hop as small polarons, while in our tests the electrons' masses of 12 semiconductors were 8% off HSE06's."}, "notes": ["A carrier's mass is the harmonic mean over directions.", "The distance to the next band is the least at one k-point, among the states within 0.1 eV of the edge.", "The remaining notes are on the crystal's structure and ground state.", "The gap in r²SCAN is typically 20 to 30% too narrow, by our tests."], "values": {"electron_mass_mₑ": 0.47, "electron_masses_by_direction_mₑ": {"along b": 0.45, "along c": 0.48, "along a": 0.5}, "electron_density_of_states_mass_mₑ": 0.46, "effective_density_of_conduction_states_at_300_K_per_cm3": 7.9e+18, "conduction_bottom_at": "Γ", "distance_to_the_next_conduction_band_eV": 1.56, "hole_mass_mₑ": 9.3, "hole_masses_by_direction_mₑ": {"along b": 4.9, "along c": 16, "along a": 18}, "hole_density_of_states_mass_mₑ": 13, "effective_density_of_valence_states_at_300_K_per_cm3": 1.2e+21, "valence_top_at": "Γ", "distance_to_the_next_valence_band_eV": 0.0}, "structure": {"cell": {"a": 6.44, "b": 8.584, "c": 6.741}, "sites": [["Cs", "4d", 0, 0.2431, 0], ["Rb", "2a", 0, 0, 0.5183], ["As", "2b", 0, 0.5, 0.4437], ["O", "4c", 0.2862, 0, 0.7957], ["O", "4d", 0, 0.3359, 0.5846]], "relaxed_in": "r²SCAN", "starting_structure": "a calculated one from the Open Quantum Materials Database"}, "ground_state": {"method": "r²SCAN", "program": "dft", "energy_above_hull_meV_per_atom": 38, "magnetic_order": "none"}, "run_times": {"this_property": ["r²SCAN single point with band energies, 3 runs (8 atoms, 4×4×4 k-mesh): from 8 s (bands at 1 k-point) to 18 s (bands at 78 k-points) on 4 vCPUs (Intel Xeon), summing to 42 s.", "r²SCAN single point with band energies, 3 runs (8 atoms, 4×4×4 k-mesh): from 11 s (bands at 227 k-points) to 14 s (bands at 320 k-points) on 16 vCPUs (Intel Xeon), summing to 37 s.", "BoltzTraP2, band interpolation and Boltzmann transport (8 atoms, 4 bands, 343 irreducible k-points): 6 s on 4 vCPUs (AMD EPYC).", "Together these used 13 vCPU-minutes."]}}